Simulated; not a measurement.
{"series": "ZrO2 with n Ga on cation sites, n Sc on cation sites and n anion vacancies, in a cell of 32 formula units, stress-free", "what_changes": "the number n", "about": "These values are gathered from the members' own records, and the series may have further members that aren't given here. A pair of members is compared in the methods that have both. The methods disagree on it if two put it in opposite orders, each by more than any stated margin, and it's otherwise too close to tell if one is within that margin. Signs are counted likewise. A percentage is null where the mean size is within the margin. Agreement between methods doesn't show that they're right.", "quantities": [{"quantity": "the monoclinic (P2₁/c) phase's energy over the polar phase's, in meV per formula unit", "methods_and_checks": ["DFT, from structures that the learned potential PET-MAD proposed. Each semilocal functional has its own relaxations, and any other method is a single point on those of r²SCAN+rVV10. The nearest checks against measurements follow, for r²SCAN+rVV10. The tetragonal phase's energy over the monoclinic's at 0 K, against the heats of that change in hot HfO2 and ZrO2: 28% too high on 2 values (mark 30%); the change is 98% off. This missed our marks. Whether the dopants with which one lab found a high remanent polarisation (Y, La, Sr, Ba, Nd, Sm and Er) favour polar over monoclinic HfO2, at 6.25%, more than those with a low one (Al, Ga, In, Mg, Co and Ni): 42 of 42 pairs go the right way. This met our marks. The order within either group wasn't tested. Which way HfO2's phases move with more Y, Sr, Ba, Mg or Ce, against experiment: 5 of 6 go the right way. This met our marks. The wrong one is Mg's."], "members": [{"member": "n = 0 (Zr32O64)", "r²SCAN+rVV10": -34.2, "r²SCAN": -50.4, "PBEsol": -52.7, "LDA": -39.5, "HSE06": -62.7, "RPA@r²SCAN": -39.3}, {"member": "n = 1 (Zr30GaScO63)", "r²SCAN+rVV10": -31.5, "r²SCAN": -46.5, "PBEsol": -49.1, "LDA": -35.6, "HSE06": -58.5}, {"member": "n = 2 (Zr28Ga2Sc2O62)", "note": "Its own record lists a doubt. The cell that is listed as the polar phase is strongly distorted, and lies 28% of the way to the tetragonal phase.", "r²SCAN": -42.2, "PBEsol": -44.8, "LDA": -33.7, "HSE06": -54.2}]}, {"quantity": "the tetragonal (P4₂/nmc) phase's energy over the polar phase's, in meV per formula unit", "methods_and_checks": ["DFT, from structures that the learned potential PET-MAD proposed. Each semilocal functional has its own relaxations, and any other method is a single point on those of r²SCAN+rVV10. The nearest checks against measurements follow, for r²SCAN+rVV10. The tetragonal phase's energy over the monoclinic's at 0 K, against the heats of that change in hot HfO2 and ZrO2: 28% too high on 2 values (mark 30%); the change is 98% off. This missed our marks. Whether the dopants with which one lab found a high remanent polarisation (Y, La, Sr, Ba, Nd, Sm and Er) favour polar over monoclinic HfO2, at 6.25%, more than those with a low one (Al, Ga, In, Mg, Co and Ni): 42 of 42 pairs go the right way. This met our marks. The order within either group wasn't tested. Which way HfO2's phases move with more Y, Sr, Ba, Mg or Ce, against experiment: 5 of 6 go the right way. This met our marks. The wrong one is Mg's."], "members": [{"member": "n = 0 (Zr32O64)", "r²SCAN+rVV10": 26.8, "r²SCAN": 30.4, "PBEsol": 26.0, "LDA": 10.1, "HSE06": 31.7, "RPA@r²SCAN": 24.3}, {"member": "n = 1 (Zr30GaScO63)", "r²SCAN+rVV10": 2.0, "r²SCAN": 7.3, "PBEsol": 2.5, "LDA": -15.4, "HSE06": 8.7}, {"member": "n = 2 (Zr28Ga2Sc2O62)", "note": "Its own record lists a doubt. The cell that is listed as the polar phase is strongly distorted, and lies 28% of the way to the tetragonal phase.", "r²SCAN": -23.0, "PBEsol": -32.8, "LDA": -55.6, "HSE06": -21.8}]}, {"quantity": "the polar phase's gap, in eV", "methods_and_checks": ["DFT, from structures that the learned potential PET-MAD proposed. Each semilocal functional has its own relaxations, and any other method is a single point on those of r²SCAN+rVV10. The gap counts a defect's level. The nearest checks against measurements follow. The HSE06 gap, against a film of Hf0.5Zr0.5O2: 6% too high on 1 value (mark 10%). This met our marks."], "members": [{"member": "n = 0 (Zr32O64)", "r²SCAN+rVV10": 4.4, "r²SCAN": 4.4, "PBEsol": 3.87, "LDA": 3.9, "HSE06": 5.52, "G₀W₀@r²SCAN": 5.76}, {"member": "n = 1 (Zr30GaScO63)", "r²SCAN+rVV10": 3.96, "r²SCAN": 3.99, "PBEsol": 3.52, "LDA": 3.53, "HSE06": 5.07}, {"member": "n = 2 (Zr28Ga2Sc2O62)", "note": "Its own record lists a doubt. The cell that is listed as the polar phase is strongly distorted, and lies 28% of the way to the tetragonal phase.", "r²SCAN+rVV10": 4.22, "r²SCAN": 4.29, "PBEsol": 3.73, "LDA": 3.71, "HSE06": 5.32}], "agreement": {"margin": 0.03, "all methods": {"on_each_member's_sign": {"agree": 3, "disagree": 0}, "on_each_pair's_order": {"agree": 3, "disagree": 0}}, "r²SCAN against r²SCAN+rVV10": {"on_each_member's_sign": {"agree": 3, "disagree": 0}, "on_each_pair's_order": {"agree": 3, "disagree": 0}, "mean_difference": 0.0333, "mean_absolute_difference_as_percent_of_the_mean_size": 0.8, "mean_absolute_difference_in_changes_between_members_as_percent_of_their_mean_size": 15.9}, "PBEsol against r²SCAN+rVV10": {"on_each_member's_sign": {"agree": 3, "disagree": 0}, "on_each_pair's_order": {"agree": 3, "disagree": 0}, "mean_difference": -0.487, "mean_absolute_difference_as_percent_of_the_mean_size": 11.6, "mean_absolute_difference_in_changes_between_members_as_percent_of_their_mean_size": 20.5}, "LDA against r²SCAN+rVV10": {"on_each_member's_sign": {"agree": 3, "disagree": 0}, "on_each_pair's_order": {"agree": 3, "disagree": 0}, "mean_difference": -0.48, "mean_absolute_difference_as_percent_of_the_mean_size": 11.4, "mean_absolute_difference_in_changes_between_members_as_percent_of_their_mean_size": 18.2}, "HSE06 against r²SCAN+rVV10": {"on_each_member's_sign": {"agree": 3, "disagree": 0}, "on_each_pair's_order": {"agree": 3, "disagree": 0}, "mean_difference": 1.11, "mean_absolute_difference_as_percent_of_the_mean_size": 26.5, "mean_absolute_difference_in_changes_between_members_as_percent_of_their_mean_size": 4.5}}}, {"quantity": "the barrier to uniform reversal by the tetragonal structure, in meV per formula unit", "methods_and_checks": ["DFT, from structures that the learned potential PET-MAD proposed. Each semilocal functional has its own relaxations, and any other method is a single point on those of r²SCAN+rVV10. A barrier is its top over the starting state, so it leaves out the larger climb from any lower structure on the way. Barriers have no measured values. The nearest checks against measurements follow, for r²SCAN+rVV10. The steepest slope of a uniform reversal's energy against its polarisation, on the route where it's least, against the coercive fields along c of (111) HfO2 films with Ce, Y or Zr: 7.7 times as large on 5 values (mark 50%). This missed our marks. Films switch by nuclei and moving walls."], "members": [{"member": "n = 0 (Zr32O64)", "r²SCAN+rVV10": 42.2, "r²SCAN": 40.8, "PBEsol": 41.5, "LDA": 39.0, "HSE06": 41.1, "RPA@r²SCAN": 45.6}, {"member": "n = 1 (Zr30GaScO63)", "r²SCAN+rVV10": 38.6, "r²SCAN": 36.4, "PBEsol": 37.9, "LDA": 38.5, "HSE06": 35.9}, {"member": "n = 2 (Zr28Ga2Sc2O62)", "note": "No value, as the reversed state relaxed to a structure nearer to the tetragonal phase."}], "agreement": {"margin": 2.0, "all methods": {"on_each_member's_sign": {"agree": 2, "disagree": 0}, "on_each_pair's_order": {"agree": 0, "disagree": 0, "too_close_to_tell": 1}}, "r²SCAN against r²SCAN+rVV10": {"on_each_member's_sign": {"agree": 2, "disagree": 0}, "on_each_pair's_order": {"agree": 1, "disagree": 0}, "mean_difference": -1.8, "mean_absolute_difference_as_percent_of_the_mean_size": 4.5, "mean_absolute_difference_in_changes_between_members_as_percent_of_their_mean_size": 22.2}, "PBEsol against r²SCAN+rVV10": {"on_each_member's_sign": {"agree": 2, "disagree": 0}, "on_each_pair's_order": {"agree": 1, "disagree": 0}, "mean_difference": -0.7, "mean_absolute_difference_as_percent_of_the_mean_size": 1.7, "mean_absolute_difference_in_changes_between_members_as_percent_of_their_mean_size": 0.0}, "LDA against r²SCAN+rVV10": {"on_each_member's_sign": {"agree": 2, "disagree": 0}, "on_each_pair's_order": {"agree": 0, "disagree": 0, "too_close_to_tell": 1}, "mean_difference": -1.65, "mean_absolute_difference_as_percent_of_the_mean_size": 4.1, "mean_absolute_difference_in_changes_between_members_as_percent_of_their_mean_size": 86.1}, "HSE06 against r²SCAN+rVV10": {"on_each_member's_sign": {"agree": 2, "disagree": 0}, "on_each_pair's_order": {"agree": 1, "disagree": 0}, "mean_difference": -1.9, "mean_absolute_difference_as_percent_of_the_mean_size": 4.7, "mean_absolute_difference_in_changes_between_members_as_percent_of_their_mean_size": 44.4}}}, {"quantity": "the barrier to uniform reversal across the cation planes, in meV per formula unit", "methods_and_checks": ["DFT, from structures that the learned potential PET-MAD proposed. Each semilocal functional has its own relaxations, and any other method is a single point on those of r²SCAN+rVV10. A barrier is its top over the starting state, so it leaves out the larger climb from any lower structure on the way. Barriers have no measured values. The nearest checks against measurements follow, for r²SCAN+rVV10. The steepest slope of a uniform reversal's energy against its polarisation, on the route where it's least, against the coercive fields along c of (111) HfO2 films with Ce, Y or Zr: 7.7 times as large on 5 values (mark 50%). This missed our marks. Films switch by nuclei and moving walls."], "members": [{"member": "n = 0 (Zr32O64)", "r²SCAN+rVV10": 129.1, "r²SCAN": 142.4, "PBEsol": 134.8, "LDA": 130.7, "HSE06": 163.8, "RPA@r²SCAN": 144.0}, {"member": "n = 1 (Zr30GaScO63)", "r²SCAN+rVV10": 119.6, "r²SCAN": 131.8, "PBEsol": 122.9, "LDA": 119.4, "HSE06": 151.1}, {"member": "n = 2 (Zr28Ga2Sc2O62)", "note": "No value, as the reversed state relaxed to a structure nearer to the tetragonal phase."}], "agreement": {"margin": 2.0, "all methods": {"on_each_member's_sign": {"agree": 2, "disagree": 0}, "on_each_pair's_order": {"agree": 1, "disagree": 0}}, "r²SCAN against r²SCAN+rVV10": {"on_each_member's_sign": {"agree": 2, "disagree": 0}, "on_each_pair's_order": {"agree": 1, "disagree": 0}, "mean_difference": 12.8, "mean_absolute_difference_as_percent_of_the_mean_size": 10.3, "mean_absolute_difference_in_changes_between_members_as_percent_of_their_mean_size": 11.6}, "PBEsol against r²SCAN+rVV10": {"on_each_member's_sign": {"agree": 2, "disagree": 0}, "on_each_pair's_order": {"agree": 1, "disagree": 0}, "mean_difference": 4.5, "mean_absolute_difference_as_percent_of_the_mean_size": 3.6, "mean_absolute_difference_in_changes_between_members_as_percent_of_their_mean_size": 25.3}, "LDA against r²SCAN+rVV10": {"on_each_member's_sign": {"agree": 2, "disagree": 0}, "on_each_pair's_order": {"agree": 1, "disagree": 0}, "mean_difference": 0.7, "mean_absolute_difference_as_percent_of_the_mean_size": 0.7, "mean_absolute_difference_in_changes_between_members_as_percent_of_their_mean_size": 18.9}, "HSE06 against r²SCAN+rVV10": {"on_each_member's_sign": {"agree": 2, "disagree": 0}, "on_each_pair's_order": {"agree": 1, "disagree": 0}, "mean_difference": 33.1, "mean_absolute_difference_as_percent_of_the_mean_size": 26.6, "mean_absolute_difference_in_changes_between_members_as_percent_of_their_mean_size": 33.7}}}, {"quantity": "the barrier on the lowest free path found, in meV per formula unit", "methods_and_checks": ["DFT, from structures that the learned potential PET-MAD proposed. Each semilocal functional has its own relaxations, and any other method is a single point on those of r²SCAN+rVV10. A barrier is its top over the starting state, so it leaves out the larger climb from any lower structure on the way. On a free path the rows of atoms needn't reverse in step, so its barrier depends on the cell's size. The main method is r²SCAN+rVV10. The other methods have only the saddle that is highest in the main one. Barriers have no measured values. The nearest checks against measurements follow, for r²SCAN+rVV10. The steepest slope of a uniform reversal's energy against its polarisation, on the route where it's least, against the coercive fields along c of (111) HfO2 films with Ce, Y or Zr: 7.7 times as large on 5 values (mark 50%). This missed our marks. Films switch by nuclei and moving walls."], "members": [{"member": "n = 0 (Zr32O64)", "note": "Its rows are in step at its top.", "r²SCAN+rVV10": 42.2, "r²SCAN": 40.8, "PBEsol": 41.6, "LDA": 38.3, "HSE06": 40.9}, {"member": "n = 1 (Zr30GaScO63)", "r²SCAN+rVV10": 29.9, "r²SCAN": 28.6, "PBEsol": 29.9, "LDA": 29.8, "HSE06": 27.9}, {"member": "n = 2 (Zr28Ga2Sc2O62)", "note": "Not every route had a reversed state to search towards. Its own record lists a doubt. The cell that is listed as the polar phase is strongly distorted, and lies 28% of the way to the tetragonal phase.", "r²SCAN": 44.3, "PBEsol": 41.6, "LDA": 42.4, "HSE06": 46.0}]}, {"quantity": "the polarisation that reverses by the tetragonal structure, in μC/cm²", "methods_and_checks": ["DFT, from structures that the learned potential PET-MAD proposed. Each semilocal functional has its own relaxations, and any other method is a single point on those of r²SCAN+rVV10. The nearest checks against measurements follow, for r²SCAN+rVV10. The polarisation by the tetragonal route, against spontaneous ones inferred from Y-doped HfO2 films: 12% off on 3 values (mark 20%). This met our marks. That polarisation, against √3 times the remanent one of (111) HfO2 films with Ce, Y or Zr: 2.1 times as large on 5 values (mark 20%); the changes are 46% off; 2 of 2 go the right way. This missed our marks. A remanent value counts only the part of a film that is polar and switches."], "members": [{"member": "n = 0 (Zr32O64)", "r²SCAN+rVV10": 53.7, "r²SCAN": 51.7, "PBEsol": 54.5, "LDA": 56.4}, {"member": "n = 1 (Zr30GaScO63)", "r²SCAN+rVV10": 46.8, "r²SCAN": 44.7, "PBEsol": 48.0, "LDA": 49.5}, {"member": "n = 2 (Zr28Ga2Sc2O62)", "note": "No value, as the reversed state relaxed to a structure nearer to the tetragonal phase."}], "agreement": {"margin": 0.3, "all methods": {"on_each_member's_sign": {"agree": 2, "disagree": 0}, "on_each_pair's_order": {"agree": 1, "disagree": 0}}, "r²SCAN against r²SCAN+rVV10": {"on_each_member's_sign": {"agree": 2, "disagree": 0}, "on_each_pair's_order": {"agree": 1, "disagree": 0}, "mean_difference": -2.05, "mean_absolute_difference_as_percent_of_the_mean_size": 4.1, "mean_absolute_difference_in_changes_between_members_as_percent_of_their_mean_size": 1.4}, "PBEsol against r²SCAN+rVV10": {"on_each_member's_sign": {"agree": 2, "disagree": 0}, "on_each_pair's_order": {"agree": 1, "disagree": 0}, "mean_difference": 1.0, "mean_absolute_difference_as_percent_of_the_mean_size": 2.0, "mean_absolute_difference_in_changes_between_members_as_percent_of_their_mean_size": 5.8}, "LDA against r²SCAN+rVV10": {"on_each_member's_sign": {"agree": 2, "disagree": 0}, "on_each_pair's_order": {"agree": 1, "disagree": 0}, "mean_difference": 2.7, "mean_absolute_difference_as_percent_of_the_mean_size": 5.4, "mean_absolute_difference_in_changes_between_members_as_percent_of_their_mean_size": 0.0}}}, {"quantity": "the polarisation that reverses across the cation planes, in μC/cm²", "methods_and_checks": ["DFT, from structures that the learned potential PET-MAD proposed. Each semilocal functional has its own relaxations, and any other method is a single point on those of r²SCAN+rVV10. The nearest checks against measurements follow, for r²SCAN+rVV10. The polarisation by the tetragonal route, against spontaneous ones inferred from Y-doped HfO2 films: 12% off on 3 values (mark 20%). This met our marks. That polarisation, against √3 times the remanent one of (111) HfO2 films with Ce, Y or Zr: 2.1 times as large on 5 values (mark 20%); the changes are 46% off; 2 of 2 go the right way. This missed our marks. A remanent value counts only the part of a film that is polar and switches."], "members": [{"member": "n = 0 (Zr32O64)", "r²SCAN+rVV10": 66.5, "r²SCAN": 67.8, "PBEsol": 66.2, "LDA": 66.1}, {"member": "n = 1 (Zr30GaScO63)", "r²SCAN+rVV10": 68.0, "r²SCAN": 69.3, "PBEsol": 67.5, "LDA": 67.9}, {"member": "n = 2 (Zr28Ga2Sc2O62)", "note": "No value, as the reversed state relaxed to a structure nearer to the tetragonal phase."}], "agreement": {"margin": 0.3, "all methods": {"on_each_member's_sign": {"agree": 2, "disagree": 0}, "on_each_pair's_order": {"agree": 1, "disagree": 0}}, "r²SCAN against r²SCAN+rVV10": {"on_each_member's_sign": {"agree": 2, "disagree": 0}, "on_each_pair's_order": {"agree": 1, "disagree": 0}, "mean_difference": 1.3, "mean_absolute_difference_as_percent_of_the_mean_size": 1.9, "mean_absolute_difference_in_changes_between_members_as_percent_of_their_mean_size": 0.0}, "PBEsol against r²SCAN+rVV10": {"on_each_member's_sign": {"agree": 2, "disagree": 0}, "on_each_pair's_order": {"agree": 1, "disagree": 0}, "mean_difference": -0.4, "mean_absolute_difference_as_percent_of_the_mean_size": 0.6, "mean_absolute_difference_in_changes_between_members_as_percent_of_their_mean_size": 13.3}, "LDA against r²SCAN+rVV10": {"on_each_member's_sign": {"agree": 2, "disagree": 0}, "on_each_pair's_order": {"agree": 1, "disagree": 0}, "mean_difference": -0.25, "mean_absolute_difference_as_percent_of_the_mean_size": 0.4, "mean_absolute_difference_in_changes_between_members_as_percent_of_their_mean_size": 20.0}}}]}